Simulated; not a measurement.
{"title": "The residual resistivity of NiAl (CsCl type) with Ge on sites of Al, 11.8 for each 100 of all its sites, which is 24% of its Al sites", "composition, at.%": {"Ni": 50.0, "Al": 38.2, "Ge": 11.8}, "the perfect crystal": "NiAl (CsCl type), Pm-3m (221)", "series": ["The residual resistivity of NiAl (CsCl type) with Ge on sites of Al", "The residual resistivity of NiAl (CsCl type) with defects, about 12 for each 100 of all the crystal's sites", "The residual resistivity of aluminides with Ge on sites of Al, about 12 for each 100 of all the crystal's sites"], "method": "The Kubo–Greenwood formula, summed by our own script on the levels and velocities of plane-wave PAW DFT in VASP 6.6.1, in r²SCAN, PBEsol and LDA, all on structures that PBEsol relaxed at 400 eV on 2×2×2 k-points. Each method has one self-consistent run on each cell, on 8 other inequivalent k-points, at 400 eV, with a Gaussian smearing of 0.1 eV and the PBE PAW datasets Al, Ni and Ge. These cells have no spin, since PBEsol, begun with parallel moments, had kept none over 0.15 μB by the end of its relaxation, though its iterations can lose weak ones. A periodic cell conducts perfectly by itself, so each one's conductivity, as a mean over directions, was summed with an added scattering rate η of 0.1 to 0.5 eV (a Lorentzian's half width), and fitted to 1/(ρ + aη) + cη. The result is the cells' mean ρ, and the extrapolation is our own. The atoms are at rest, so it leaves out phonons, as well as grain boundaries, surfaces, spin–orbit coupling and localisation beyond the cell.", "structures found by": "Three supercells of different shapes each had 106 Ni and 106 Al sites. In each, 25 random Al atoms were replaced by Ge. Each cell was shaken and relaxed on the learned potential PET-MAD, and PBEsol then relaxed its atoms and its cell. The disorder is frozen in, and wasn't annealed. We didn't calculate whether the crystal would hold so much, or would hold it in this form, so a real film may instead have other defects, clusters or a second phase.", "our tests": "We compared about 680 of our results with about 3 defects for each 100 sites, in PBEsol, with the dilute limit by another method and program, which they needn't match exactly. In hosts with ample carriers, about 530 defects with no spin gave a median of 0.99 times that limit, with four fifths between 0.78 and 1.22 times, and all between 0.3 and 2.5. Another 70 weak scatterers, whose limit is under 5 µΩ·cm, gave 0.8 to 2.3 times, and 34 that were run with spin 0.2 to 1.9. In semimetals and other hosts with few carriers, 46 gave 0.1 to 3.3 times. That leaves out the cases that we call unresolved and ten whose guests lay in another place, and no larger amount was compared. The functionals share these errors, so their spread is no bound on them.", "lab check": "This method narrowly passed its lab check on crystals. r²SCAN (or PBEsol, for three with moments) was off by a factor of 1.32 on average, where our limit for passing is 1.35, against the measured residual resistivities of 21 crystals with 2 to 26% of vacancies or solutes. It gave 0.6 to 1.3 times the measured value, but 3.5 times for one nitride whose perfect crystal is unstable. It put in the right order all ten pairs that differ only in amount, and whose measured values differ by over 20%. None had interstitials or exchanged atoms, and none was of NiAl, TiN, Ru, Mo, Rh or Ir.", "results": {"r²SCAN": {"the residual resistivity, in µΩ·cm": 6.5, "the same from each cell alone, µΩ·cm": [6.2, 6.6, 6.6], "the same from η of 0.2 to 0.6 eV, µΩ·cm": 7.1, "the same for the perfect crystal, which should give zero, µΩ·cm": 0.3, "states at the Fermi level, per eV and atom": 0.34, "the perfect crystal's states there": 0.38}, "PBEsol": {"the residual resistivity, in µΩ·cm": 6.6, "the same from each cell alone, µΩ·cm": [6.5, 6.7, 6.7], "the same from η of 0.2 to 0.6 eV, µΩ·cm": 7.2, "the same for the perfect crystal, which should give zero, µΩ·cm": 0.3, "states at the Fermi level, per eV and atom": 0.35, "the perfect crystal's states there": 0.39}, "LDA": {"the residual resistivity, in µΩ·cm": 6.9, "the same from each cell alone, µΩ·cm": [6.8, 6.9, 6.9], "the same from η of 0.2 to 0.6 eV, µΩ·cm": 7.5, "the same for the perfect crystal, which should give zero, µΩ·cm": 0.3, "states at the Fermi level, per eV and atom": 0.35, "the perfect crystal's states there": 0.39}}, "the methods' range, as % of their mean": 6, "the resistivity over the number of defects for each 100 of all the sites, µΩ·cm": {"r²SCAN": 0.55, "PBEsol": 0.56, "LDA": 0.59}, "each element's rough share of the states at the Fermi level within the atoms' spheres, in r²SCAN, %": {"Ni": 87, "Al": 7, "Ge": 6}, "the relaxed cells, in PBEsol": {"density, g/cm³": 6.77, "the perfect crystal's density, g/cm³": 6.1, "swelling over the perfect crystal with as many sites, % by volume (unsure by 0.5 points or more)": 1.3, "the largest principal strain of any cell against the perfect crystal, at equal volumes, % (unsure by up to 2 points)": 0.4, "rms move of the atoms from their sites, Å": 0.05, "shortest and typical distance from an atom of the first element to the nearest of the second, Å": {"Ge–Ge": [2.91, 3.0], "Ge–Al": [2.78, 2.84], "Ge–Ni": [2.4, 2.44], "Al–Al": [2.77, 2.83], "Al–Ni": [2.43, 2.47], "Ni–Ni": [2.7, 2.82]}}, "the first cell": {"vectors, Å": [[0.002, -11.528, 5.723], [2.871, -5.766, -11.449], [14.345, 2.879, 2.861]], "atoms, Å": [["Al", 4.32, -10.13, -7.18], ["Al", 4.31, -15.86, -4.3], ["Al", 4.33, -13.01, -4.32], ["Al", 4.29, -10.05, -1.41], ["Al", 4.3, -10.07, 1.43], ["Al", 4.28, -10.04, 4.31], ["Al", 4.3, -7.17, -4.28], ["Al", 4.3, -7.22, -1.45], ["Al", 4.31, -7.21, 1.44], ["Al", 4.31, -7.2, 4.29], ["Al", 4.34, -4.33, -7.16], ["Al", 4.3, -4.32, 1.47], ["Al", 7.15, -10.09, -7.16], ["Al", 4.27, -12.95, 1.43], ["Al", 4.28, -1.44, 1.46], ["Al", 7.17, -15.85, -4.29], ["Al", 7.16, -12.97, -4.3], ["Al", 7.21, -12.96, -1.47], ["Al", 7.19, -10.14, -4.3], ["Al", 7.14, -10.1, -1.44], ["Al", 7.16, -10.05, 1.39], ["Al", 7.2, -7.22, -7.18], ["Al", 7.16, -7.22, -1.42], ["Al", 7.18, -7.21, 1.42], ["Al", 7.18, -7.2, 4.26], ["Al", 7.21, -4.32, -7.19], ["Al", 7.22, -4.33, -1.42], ["Al", 7.17, -4.36, 1.4], ["Al", 7.18, -1.48, -1.45], ["Al", 10.05, -7.18, -7.12], ["Al", 10.04, -4.33, -9.98], ["Al", 10.06, -13.0, -1.43], ["Al", 10.02, -10.06, -4.3], ["Al", 10.04, -10.06, 1.46], ["Al", 10.06, -10.1, 4.3], ["Al", 10.08, -7.22, -4.29], ["Al", 10.04, -7.18, -1.44], ["Al", 10.03, -7.21, 1.43], ["Al", 10.04, -7.21, 4.29], ["Al", 12.93, -12.99, -4.29], ["Al", 10.04, -4.32, -7.14], ["Al", 10.08, -4.36, -4.3], ["Al", 10.03, -4.32, -1.45], ["Al", 10.04, -4.33, 1.42], ["Al", 10.09, -4.31, 4.25], ["Al", 10.04, -1.43, -1.4], ["Al", 10.04, -1.45, 1.43], ["Al", 12.9, -7.21, -7.16], ["Al", 10.01, 1.43, 1.44], ["Al", 12.92, -12.96, -1.44], ["Al", 12.92, -10.09, -1.4], ["Al", 12.91, -10.08, 1.44], ["Al", 12.9, -10.08, 4.25], ["Al", 12.89, -7.19, -4.28], ["Al", 12.91, -7.22, -1.43], ["Al", 12.91, -7.21, 1.42], ["Al", 12.9, -7.21, 4.29], ["Al", 12.91, -7.2, 7.14], ["Al", 12.91, -4.34, -7.16], ["Al", 12.92, -4.31, -4.29], ["Al", 12.87, -4.33, -1.44], ["Al", 12.91, -4.37, 1.41], ["Al", 12.92, -4.36, 4.25], ["Al", 12.92, -1.44, -4.3], ["Al", 12.87, -1.44, -1.46], ["Al", 15.78, -4.31, -7.13], ["Al", 15.79, -12.99, -1.47], ["Al", 15.75, -10.05, 1.47], ["Al", 1.43, -12.94, 1.46], ["Al", 15.75, -7.23, -1.4], ["Al", 1.44, -10.08, -1.42], ["Al", 1.45, -10.1, 1.42], ["Al", 1.44, -10.08, 4.3], ["Al", 15.75, -4.32, -4.3], ["Al", 1.44, -7.21, -1.4], ["Al", 1.42, -7.19, 1.43], ["Al", 4.34, -12.98, -7.18], ["Al", 1.42, -4.31, -1.4], ["Al", 1.46, -4.31, 1.42], ["Al", 1.45, -1.45, -1.43], ["Al", 4.3, -7.23, -10.06], ["Ni", 17.16, -8.6, -5.73], ["Ni", 0.0, -0.01, -0.01], ["Ni", 2.85, -14.38, -5.72], ["Ni", 2.88, -14.4, -2.84], ["Ni", 2.83, -11.58, -5.74], ["Ni", 2.89, -11.54, -2.85], ["Ni", 2.89, -11.54, -0.01], ["Ni", 2.89, -11.53, 2.88], ["Ni", 2.87, -8.65, -8.56], ["Ni", 2.92, -8.65, -5.71], ["Ni", 2.88, -8.66, -2.89], ["Ni", 2.87, -8.63, 0.01], ["Ni", 2.86, -8.64, 2.85], ["Ni", 2.9, -5.79, -8.57], ["Ni", 2.76, -5.69, -5.68], ["Ni", 2.83, -5.71, -2.91], ["Ni", 2.87, -5.77, 0.01], ["Ni", 2.88, -5.77, 2.85], ["Ni", 2.79, -2.93, -5.72], ["Ni", 2.98, -2.92, -2.81], ["Ni", 2.94, -2.88, -0.05], ["Ni", 2.87, -0.01, -0.01], ["Ni", 5.74, -14.41, -5.72], ["Ni", 5.73, -14.4, -2.84], ["Ni", 5.72, -11.53, -5.72], ["Ni", 5.7, -11.54, -2.86], ["Ni", 5.7, -11.54, -0.03], ["Ni", 5.74, -11.47, 2.89], ["Ni", 5.7, -8.63, -8.57], ["Ni", 5.7, -8.66, -5.71], ["Ni", 5.72, -8.66, -2.89], ["Ni", 5.73, -8.63, -0.01], ["Ni", 5.75, -8.66, 2.87], ["Ni", 5.77, -8.64, 5.73], ["Ni", 5.72, -5.79, -8.56], ["Ni", 5.84, -5.76, -5.69], ["Ni", 5.78, -5.73, -2.92], ["Ni", 5.74, -5.78, 0.0], ["Ni", 5.75, -5.75, 2.88], ["Ni", 5.79, -2.87, -5.71], ["Ni", 5.7, -2.96, -2.88], ["Ni", 5.72, -2.88, -0.02], ["Ni", 5.78, -2.89, 2.87], ["Ni", 5.76, 0.0, 0.0], ["Ni", 8.63, -14.39, -2.88], ["Ni", 8.64, -11.53, -5.74], ["Ni", 8.64, -11.53, -2.86], ["Ni", 8.62, -11.54, 0.02], ["Ni", 8.59, -11.54, 2.84], ["Ni", 8.62, -8.67, -5.75], ["Ni", 8.61, -8.67, -2.84], ["Ni", 8.62, -8.66, -0.03], ["Ni", 8.6, -8.67, 2.88], ["Ni", 8.59, -8.64, 5.73], ["Ni", 8.62, -5.78, -8.6], ["Ni", 8.59, -5.8, -5.69], ["Ni", 8.59, -5.81, -2.89], ["Ni", 8.61, -5.77, -0.01], ["Ni", 8.6, -5.74, 2.87], ["Ni", 8.6, -2.82, -5.66], ["Ni", 8.61, -2.82, -2.93], ["Ni", 8.59, -2.87, 0.01], ["Ni", 8.59, -2.88, 2.86], ["Ni", 8.58, -0.01, 0.0], ["Ni", 11.48, -14.4, -2.87], ["Ni", 11.48, -11.51, -5.73], ["Ni", 11.46, -11.52, -2.85], ["Ni", 11.47, -11.52, -0.01], ["Ni", 11.47, -11.53, 2.85], ["Ni", 11.49, -8.67, -5.74], ["Ni", 11.47, -8.67, -2.85], ["Ni", 11.46, -8.66, -0.02], ["Ni", 11.47, -8.64, 2.86], ["Ni", 11.47, -8.65, 5.73], ["Ni", 11.47, -5.79, -8.59], ["Ni", 11.49, -5.76, -5.73], ["Ni", 11.48, -5.77, -2.86], ["Ni", 11.46, -5.77, -0.01], ["Ni", 11.47, -5.78, 2.85], ["Ni", 11.45, -5.74, 5.74], ["Ni", 11.48, -2.89, -5.71], ["Ni", 11.46, -2.87, -2.87], ["Ni", 11.46, -2.9, -0.02], ["Ni", 11.51, -2.86, 2.83], ["Ni", 11.5, 0.01, 0.03], ["Ni", 11.53, -0.04, 2.83], ["Ni", 14.34, -14.42, -2.86], ["Ni", 14.38, -11.46, -2.89], ["Ni", 14.37, -11.53, 0.0], ["Ni", 14.37, -11.55, 2.86], ["Ni", 14.39, -8.66, -5.67], ["Ni", 14.4, -8.73, -2.91], ["Ni", 14.35, -8.65, 0.01], ["Ni", 14.34, -8.63, 2.87], ["Ni", 14.34, -8.65, 5.73], ["Ni", 14.37, -5.8, -5.71], ["Ni", 14.33, -5.75, -2.85], ["Ni", 14.35, -5.76, -0.02], ["Ni", 14.35, -5.78, 2.86], ["Ni", 14.37, -5.8, 5.69], ["Ni", 14.35, -2.87, -5.74], ["Ni", 14.4, -2.85, -2.82], ["Ni", 14.38, -2.95, -0.04], ["Ni", 14.32, -2.86, 2.86], ["Ni", 14.23, 0.08, 0.08], ["Ni", 14.27, -0.02, 2.81], ["Ge", 4.3, -12.99, -1.42], ["Ge", 4.3, -10.12, -4.3], ["Ge", 4.3, -7.18, -7.13], ["Ge", 4.31, -4.33, -4.38], ["Ge", 4.32, -4.41, -1.38], ["Ge", 4.33, -1.38, -1.43], ["Ge", 7.18, -10.08, 4.3], ["Ge", 7.19, -7.3, -4.29], ["Ge", 10.05, -12.96, -4.3], ["Ge", 7.26, -4.31, -4.29], ["Ge", 7.18, -4.32, 4.28], ["Ge", 7.1, -12.89, 1.44], ["Ge", 7.16, -1.45, 1.43], ["Ge", 10.03, -10.1, -1.42], ["Ge", 10.11, -1.43, -4.29], ["Ge", 12.86, -10.09, -4.29], ["Ge", 15.86, -10.16, -4.38], ["Ge", 12.92, -1.53, 1.34], ["Ge", 12.91, -1.44, 4.3], ["Ge", 12.87, 1.52, 1.45], ["Ge", 15.79, -10.1, -1.37], ["Ge", 15.78, -7.15, -4.22], ["Ge", 15.78, -4.38, -1.44], ["Ge", 15.77, -1.45, -4.36], ["Ge", 1.34, -4.2, -4.17]]}, "run_times": ["relaxations with the learned potential PET-MAD, and not DFT, 4 runs (212 atoms): 24 to 32 s each on 4 vCPUs (AMD EPYC, Intel Xeon).", "PBEsol test for moments, in VASP, 4 runs (212 atoms): 1,267 to 1,901 s each on 32 vCPUs (AMD EPYC, Intel Xeon).", "PBEsol relaxation, in VASP, 4 runs (212 atoms): 535 to 2,355 s each on 32 vCPUs (AMD EPYC).", "r²SCAN single point with optical matrix elements, in VASP, 6 runs (212 atoms): 2,585 to 4,125 s each on 32 vCPUs (AMD EPYC, Intel Xeon).", "PBEsol single point with optical matrix elements, in VASP, 6 runs (212 atoms): 1,692 to 2,354 s each on 32 vCPUs (AMD EPYC).", "LDA single point with optical matrix elements, in VASP, 6 runs (212 atoms): 1,559 to 3,003 s each on 32 vCPUs (AMD EPYC, Intel Xeon)."]}